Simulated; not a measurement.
{"formula": "CsNaSeO4", "space_group": "P6_3", "property": "spin–orbit splittings at the band edges", "method": {"name": "r²SCAN with spin–orbit coupling", "program": "dft", "known_error": "In our tests on 11 semiconductors with no atom heavier than tellurium, r²SCAN's split-off energies were typically 5% under the measured ones (in Carrier and Wei, arXiv:cond-mat/0403409), while its gaps are usually too narrow, and its spin splittings have had only one test against measurement (Sakano et al., arXiv:1205.3005)."}, "notes": ["The bands, and so the gap, were made self-consistent with spin–orbit coupling, with no atom moved.", "Coordinates of k are in the reciprocal axes of the conventional cell.", "The remaining notes are on the crystal's structure and ground state.", "The gap in r²SCAN is typically 20 to 30% too narrow, by our tests."], "structure": {"cell": {"a": 5.803, "c": 9.806}, "sites": [["Cs", "2a", 0, 0, 0], ["Na", "2b", "1/3", "2/3", 0.1939], ["Se", "2b", "1/3", "2/3", 0.799], ["O", "2b", "1/3", "2/3", 0.9669], ["O", "6c", 0.0734, 0.3902, 0.7447]], "relaxed_in": "r²SCAN", "starting_structure": "a calculated one from the Open Quantum Materials Database"}, "values": {"r²SCAN_gap_without_the_coupling_eV": 4.67, "r²SCAN_gap_with_the_coupling_eV": 4.67, "valence_top_at": "near k = (0.42, 0.08, 0)", "conduction_bottom_at": "Γ", "valence_spin_splitting_meV": 4, "valence_spin_splitting_coefficient_α_eV_Å": "under 0.05", "conduction_spin_splitting_meV": 0, "conduction_spin_splitting_coefficient_α_eV_Å": "under 0.05"}, "ground_state": {"method": "r²SCAN", "program": "dft", "energy_above_hull_meV_per_atom": 20, "magnetic_order": "none"}, "notes_on_the_results": {"notes": ["Without the coupling, neither edge is a threefold level that lies clear of the other bands, so no split-off energy is given.", "Spins at the valence edge: the band's two branches lie 4.2 meV apart. The edge lies 0.104 Å⁻¹ from M, where time reversal makes them meet, and under 1 meV higher than the band there. Near M they have no splitting that is linear in k, or one with a coefficient under 0.05 eV Å. The fit gives about 0.022, which is too small to be resolved here.", "Spins at the conduction edge: the band's two branches lie within 1 meV of each other. Near Γ they have no splitting that is linear in k, or one with a coefficient under 0.05 eV Å. The fit gives about 0.007, which is too small to be resolved here."]}, "run_times": {"this_property": ["r²SCAN+SOC single point with band energies (14 atoms, 48 k-points, with a search for the band edges over many further k-points): 31 s on 16 vCPUs (Intel Xeon)."]}}